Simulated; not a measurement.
{"formula": "C3H9Cl3MnN2O2", "space_group": "Pca2_1", "property": "surface energy and band edges", "of": {"face": "(0 0 1)", "terminations": ["H, with C at 0.62 Å beneath it as cut", "H, with Cl at 0.85 Å beneath it as cut"]}, "method": {"name": "r²SCAN+U+rVV10 (U = 1.7 eV on Mn) on a slab", "program": "dft"}, "notes": ["The cut isn't flat, but goes round some atoms.", "The cut breaks 1.9 Mn–Cl (2.54 Å) bonds per nm², besides 3.8 H–Cl (2.16 Å) contacts, for the two new faces together.", "The slab's two sides differ, so its energy and stress are their means, and any pair of numbers is in the order of the terminations.", "With a U, the d or f electrons at a face may have several states, and no other was sought.", "The slab is bare and stoichiometric. A learned potential (PET-OMat) chose its cut.", "The remaining notes are on the crystal's structure and ground state.", "In our tests on oxides of divalent Mn or Ni, the gap in r²SCAN with a U was mostly too narrow, by up to 1.8 eV.", "r²SCAN+U+rVV10 can choose the wrong magnetic order, or give one to a crystal that really has none."], "caution": "Some of these results are doubtful; see the notes after them.", "values": {"mean_surface_energy_J_per_m2": null, "ionisation_energy_eV": null, "electron_affinity_eV": null}, "structure": {"cell": {"a": 11.466, "b": 9.199, "c": 9.003}, "sites": [["N", "4a", 0.0391, 0.058, 0], ["N", "4a", 0.1176, 0.8587, 0.072], ["H", "4a", -0.017, 0.1304, 0.9508], ["H", "4a", 0.0331, 0.1485, 0.4317], ["H", "4a", 0.1264, 0.6643, 0.6477], ["H", "4a", 0.13, 0.7495, 0.0859], ["H", "4a", 0.1424, 0.3503, 0.5102], ["H", "4a", 0.1553, 0.2078, 0.1076], ["H", "4a", 0.1887, 0.6606, 0.8019], ["H", "4a", 0.2031, 0.3474, 0.354], ["H", "4a", 0.2571, 0.9491, 0.2025], ["Mn", "4a", 0.0023, 0.5176, 0.3266], ["C", "4a", 0.0312, 0.9141, 0.9917], ["C", "4a", 0.1326, 0.096, 0.0873], ["C", "4a", 0.1825, 0.9694, 0.133], ["O", "4a", 0.1119, 0.6608, 0.7548], ["O", "4a", 0.1268, 0.3528, 0.4031], ["Cl", "4a", 0.103, 0.5038, 0.0757], ["Cl", "4a", 0.1374, 0.2919, 0.7423], ["Cl", "4a", 0.1473, 0.7084, 0.4138]], "relaxed_in": "r²SCAN+U+rVV10 (U = 1.7 eV on Mn)", "starting_structure": "a measured one from the Crystallography Open Database", "slab": {"atoms": 240, "thickness_A": 27.0, "surface_cell": {"a": 9.2, "b": 11.47, "gamma": 90.0}}}, "ground_state": {"method": "r²SCAN+U+rVV10", "program": "dft", "energy_above_hull_meV_per_atom": 128, "magnetic_order": "antiferromagnetic"}, "notes_on_the_results": {"notes": ["As cut, the slab has an electric field inside, from a polar cut or from charge that passes between its sides, and it wasn't relaxed. Another termination of this face needn't have one. Such a field tilts a slab's levels, and makes its energy depend on its thickness. So its figures are unreliable, and none is given as a value."], "on_the_method": {"known_error": "None applies, since it gives no value."}}, "run_times": {"this_property": ["The learned potential PET-OMat, first guess at the structure, which DFT may not use (80 atoms): 31 s on 4 vCPUs (AMD EPYC).", "The learned potential PET-OMat, screening and relaxations of candidate slabs, 8 runs: from 9 s (at most 96 atoms) to 17 min (at most 200 atoms, 6 faces) on 16 vCPUs, summing to 58 min.", "r²SCAN+U+rVV10 relaxation in a fixed cell, 3 runs (4 k-points, spin-polarised, cell with vacuum): from 39 s (80 atoms, 9 steps) to 19 min (160 atoms, 25 steps) on 16 vCPUs, summing to 24 min.", "r²SCAN+U+rVV10 single point, 11 runs (spin-polarised): from 15 s (80 atoms, 4 k-points, cell with vacuum) to 7.7 min (240 atoms, 6 k-points, cell with vacuum) on 16 vCPUs, summing to 29 min.", "r²SCAN+U+rVV10 single point with band energies, 2 runs (spin-polarised): 39 s (80 atoms, 8 k-points, bands at 1 k-point) and 6.6 min (160 atoms, 9 k-points, bands at 14 k-points, cell with vacuum) on 16 vCPUs (Intel Xeon).", "HSE06 single point with band energies (80 atoms, 4 k-points, bands at 1 k-point, spin-polarised): 2.3 min on 32 vCPUs (Intel Xeon).", "HSE06 single point (80 atoms, 4 k-points, spin-polarised, cell with vacuum): 3.2 min on 16 vCPUs (Intel Xeon).", "Together these used 34 vCPU-hours.", "These runs were for 5 cuts of its faces together."]}}